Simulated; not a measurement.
{"formula": "LiTlSnS2", "space_group": "C2/m", "property": "relaxed structure and formation energy", "method": {"name": "r²SCAN+rVV10", "program": "our DFT code", "known_error": "On layered crystals in our tests, it missed measured formation enthalpies by 0.08 eV per atom and volumes by 1.9% on average. Its competing phases and elements may have used any of our builds. Put on one zero, their energies agreed within 0.13 meV per atom in nine of ten, but about one magnetic run in fifty ended in another state."}, "notes": ["The values with spin–orbit coupling rest on a further run, with no atom moved. All the others leave it out. In our tests on six compounds, our DFT code and VASP differed by 0.01 eV per atom on average in the coupling's effect on the formation energy.", "The hull is built from a list of measured and predicted phases of these elements, in the same method. Most of those were relaxed by a learned potential and then loosely by DFT, which in a few left the potential's cell as it was.", "Without spin–orbit coupling, which lowers free atoms of Tl, Pb, Bi and Po, the cohesive energy is too high.", "A label such as S1 counts that element's sites, in the structure's order.", "The formation energy is relative to bcc Li, hcp Tl, grey Sn and orthorhombic S₈.", "Our list of phases has no other structure of this formula, so none was compared.", "Without spin–orbit coupling, a narrow gap in r²SCAN+rVV10 of a compound of Sb, Te, Hg or Tl can be too wide as well as too narrow.", "With spin–orbit coupling a gap in r²SCAN+rVV10 is usually too narrow, so it needn't be nearer the real one than the gap without."], "structure": {"cell": {"a": 14.47, "b": 3.909, "c": 8.91, "beta": 103.89}, "sites": [["Li", "4i", 0.2023, 0, 0.4094], ["Tl", "4i", 0.1375, 0, 0.7508], ["Sn", "4i", 0.4403, 0, 0.8145], ["S", "4i", 0.1649, 0, 0.1305], ["S", "4i", 0.3707, 0, 0.5232]], "relaxed_in": "r²SCAN+rVV10", "before_relaxation": {"source": "a calculated one from the Alexandria database", "space_group": "C2/m", "cell": {"a": 15.212, "b": 3.979, "c": 8.968, "beta": 103.71}, "sites": [["Li", "4i", 0.2017, 0, 0.4133], ["Tl", "4i", 0.1481, 0, 0.7605], ["Sn", "4i", 0.4402, 0, 0.8026], ["S", "4i", 0.1584, 0, 0.1352], ["S", "4i", 0.3653, 0, 0.5134]]}}, "values": {"formation_energy_eV_per_atom": -0.734, "energy_above_hull_meV_per_atom": 59, "cohesive_energy_eV_per_atom": 3.45, "band_gap_eV": 0.71, "gap_is_direct": false, "least_direct_gap_eV": 0.75, "density_g_per_cm3": 5.35, "volume_Å3_per_atom": 24.46, "magnetic_order": "none", "formation_energy_with_spin_orbit_eV_per_atom": -0.702, "band_gap_with_spin_orbit_eV": 0.55, "least_direct_gap_with_spin_orbit_eV": 0.66, "dimensions_of_bonding": 2, "is_polar": false, "nearest_neighbours_Å": {"Li–S": 2.37, "Sn–S": 2.55, "Tl–S": 3.11}, "neighbours": {"Li": "4 S (2 at 2.37, 1 at 2.40 and 1 at 2.41 Å) [LiS₄ tetrahedron, angles 105 to 113°]", "Tl": "5 S (2 at 3.11, 1 at 3.31 and 2 at 3.42 Å), 3 Li (1 at 3.39 and 2 at 3.58 Å) and 2 Sn at 3.61 Å", "Sn": "3 S (1 at 2.55 and 2 at 2.60 Å), 2 Li at 3.18 Å, 1 Sn at 3.34 Å and 2 Tl at 3.61 Å", "S1": "1 Li at 2.41 Å, 2 Sn at 2.60 Å and 3 Tl (1 at 3.31 and 2 at 3.42 Å)", "S2": "3 Li (2 at 2.37 and 1 at 2.40 Å), 1 Sn at 2.55 Å and 2 Tl at 3.11 Å"}, "shortest_distances_of_other_pairs_Å": {"Li–Li": 2.7, "Tl–Tl": 3.91}, "lowest_mixture_of_other_formulas": [{"formula": "Tl2Sn2S3", "space_group": "C2/c", "share_of_atoms": 0.7, "formation_energy_eV_per_atom": -0.486, "structure_is_from": "the Materials Project"}, {"formula": "Li2S", "space_group": "Fm-3m", "share_of_atoms": 0.3, "formation_energy_eV_per_atom": -1.511, "structure_is_from": "the Materials Project"}], "energy_above_that_mixture_meV_per_atom": 59}, "repeats": [{"of": "relaxation and ground state", "report": ["VASP relaxed LiTlSnS₂ again in r²SCAN+rVV10, from our DFT code's structure but with its own starting spins, with VASP's own PAW files and energies of the elements. Our DFT code's values are in brackets.", "It has space group C2/m, with a = 14.508 Å (14.470 Å), b = 3.918 Å (3.909 Å), c = 8.902 Å (8.910 Å), β = 103.75° (103.89°), and no atom shifted by more than 0.037 Å within the cell.", "Formation energy: −0.740 eV per atom (−0.734).", "Volume: 24.58 Å³ per atom (24.46).", "Gap: 0.75 eV (0.71)."], "run_times": {"this_calculation": ["The learned potential PET-OMat, finite-difference Hessian to precondition DFT's relaxation, 2 runs (10 atoms): 7 to 11 s each on 4 vCPUs (AMD EPYC)."]}}], "notes_on_the_results": {"notes": ["DFT reaches this structure both by itself and after a learned potential has taken the relaxation's first steps. No distortion of lower symmetry was looked for, except any that an order of spins or orbitals brings, so the crystal may be unstable against one.", "Through its 4 S, Li shares edges with 2 Li, 3 Tl and 2 Sn, and corners with 2 Li (Li–S–Li 111°), 3 Tl and 1 Sn. Through its 5 S, Tl shares edges with 3 Li, 4 Tl and 1 Sn, and corners with 3 Li and 6 Sn. Through its 3 S, Sn shares edges with 2 Li and 1 Tl, and corners with 1 Li, 6 Tl and 2 Sn (Sn–S–Sn 98°).", "The strongest bonds, judged by their lengths, form layers, and the shortest contact between those is Sn–Sn at 3.34 Å.", "No moments survive from a start with parallel spins.", "The band gap is indirect, from the zone-boundary point k = (0, 0, 0.5) to a point near k = (0.69, 0.48, −0.39). The least direct gap lies at a point near k = (0.1, 0, −0.47). Here k is in the reciprocal axes of the conventional cell."]}, "run_times": {"relaxation_and_ground_state": ["The learned potential PET-MAD, first guess at the structure, which DFT may not use (10 atoms): 18 s on 4 vCPUs (AMD EPYC).", "Our DFT code, r²SCAN+rVV10 single point, 3 runs (10 atoms): from 8 s (60 k-points) to 24 s (36 k-points, spin-polarised) on 4 vCPUs (Intel Xeon), summing to 45 s.", "Our DFT code, r²SCAN+rVV10 relaxation, 3 runs (10 atoms): from 8 s (36 k-points, 5 steps) to 13 s (36 k-points, 11 steps) on 16 vCPUs (Intel Xeon), summing to 30 s.", "Our DFT code, r²SCAN+rVV10 relaxation, 2 runs (10 atoms): 16 s (25 k-points, 6 steps) and 32 s (30 k-points, 7 steps) on 4 vCPUs (Intel Xeon).", "Our DFT code, r²SCAN+rVV10 single point with band energies, 2 runs (10 atoms, 96 k-points): 10 s (bands at 35 k-points) and 11 s (bands at 139 k-points) on 16 vCPUs (Intel Xeon).", "Our DFT code, r²SCAN+rVV10 single point with band energies (10 atoms, 96 k-points, bands at 10 k-points): 11 s on 4 vCPUs (Intel Xeon).", "Our DFT code, r²SCAN+rVV10+SOC single point with band energies, 2 runs (10 atoms, 60 k-points): 12 s (bands at 13 k-points) and 15 s (with a search for the band edges over many further k-points) on 16 vCPUs (Intel Xeon).", "Together these used 29 vCPU-minutes."]}}